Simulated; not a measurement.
{"step": "Hhfac* → hfac* + H*", "abbreviations": {"Hhfac": "hexafluoroacetylacetone (enol), C5H2O2F6", "hfac": "hexafluoroacetylacetonate, C5HO2F6"}, "face": "Ir(100)", "about": "Part of a network of reactions for the thermal atomic layer deposition of Ir on itself. The slab was cut from the crystal at rev-vdW-DF2's lattice (a = 3.859 Å), and is 7.7 Å thick, with its lowest 60% of atoms held. In rev-vdW-DF2 its surface energy is 22% above that of the lowest face that was tried, (111). In rev-vdW-DF2's tests of this slab with Cl, CO and an adatom, a finer k-mesh than the energies' moved an energy of adsorption by up to 0.009 eV (0.5%), a wider cell (where the site was the same) by 0.02 eV (0.9%), and more held layers by 0.06 eV (3.3%), where the percentages are of those energies' mean size. This face is as it was cut. A real clean Ir(100) takes on a denser, nearly hexagonal top layer, which many adsorbates undo, and which wasn't calculated.", "method": "Plane-wave PAW DFT in our DFT code. rev-vdW-DF2 made the structures and vibrations, from starts that learned potentials proposed, and r²SCAN+rVV10, optB88-vdW and RPBE are single points on those structures. optB88-vdW is close kin to rev-vdW-DF2, so their agreement shows little, and RPBE has no dispersion, so it binds large fragments too weakly. A star marks what is adsorbed. Each fragment is alone in its cell on a clean face, where a film that grows is crowded and rough. Energies are electronic, with no zero-point energy unless they say so. The slab is Ir125, with its lowest 75 atoms held, in a cell of 1.86 nm² by 25 Å, with a dipole correction. Its k-mesh is 2×2 shifted for structures and 3×3 shifted for energies, which are extrapolated from a Gaussian smearing of 0.2 eV. Each energy had a search for lower electronic states. rev-vdW-DF2's also tested for a magnet, and the other methods have spin only where it found one. Wavenumbers are with the slab held still, so by the reduced mass the stretch of a bond to one of its atoms is too low, by up to about half where that atom is much the lighter. Reactants and products are each at their lowest found, and apart, from runs that aren't among those timed here. Free molecules and solids were relaxed in rev-vdW-DF2 too, in cells and meshes of their own, and each method has one cutoff for them and the slab. Atoms count as bonded within 1.22 times the sum of their covalent radii plus 0.1 Å, and hollows of different stacking aren't told apart.", "search": "The learned potential PET-MAD began 18 scans and 40 guesses with the bonds half made, and refined the lowest, which it also tried at 24 other places. Another learned potential climbed from 32 copies of the lowest tops. DFT tried 2 of the lowest paths, and a lower one may exist. Moves between sites and conformers are taken to be faster than the step. One calculator jumped between all these structures, which is the likely cause of any warning on its trajectory's energy.", "known_errors": ["Against 15 barriers of small molecules on Ru, Rh, Ir and NiAl, derived from measurements (three are those of functionals that match molecular beams, one of them RPBE), the mean absolute error was 0.41 eV (46% of the mean size) in rev-vdW-DF2, 0.50 (55%) in r²SCAN+rVV10, 0.35 (39%) in optB88-vdW and 0.16 (18%) in RPBE. On average rev-vdW-DF2 put the 7 from the gas 0.56 eV (77%) too low, the 5 splittings on the surface 0.29 eV (31%) too low and the 3 recombinations 0.28 eV (22%) too high. In rev-vdW-DF2, 29 differences between them of over 0.2 eV (0.87 on average) were 58% off, and 86% had the right sign. So rev-vdW-DF2 missed our pass mark (0.2 eV and 25%, with differences under 50% off and 85% right in sign). RPBE met it. Trends between faces are barely tested. No measured case had a halogen, a precursor or a large ligand, or was on Mo or a silicide.", "A random 162 steps were searched again on PET-MAD alone, about three times as hard and from another seed. In rev-vdW-DF2 its top was over 0.1 eV lower (about 14% of a typical barrier) in 24, and that much higher in 11. Only 10 of the lower ones were converged saddles that lead to the products, and those were at most 0.5 eV lower.", "As a test of the program alone, VASP made r²SCAN+rVV10 single points on the same structures for 1099 steps of smaller fragments without spin. Its barriers differed from our DFT code's by a mean 0.004 eV (0.6% of their mean size), and by at most 0.03."], "outcome": "The top is a saddle that was converged on DFT's forces, with a negative curvature along its mode. DFT relaxations from its two sides gave the structures before and after it. Those could stop at 0.05 eV/Å, so either may be a shelf and no true minimum.", "top_above_the_reactants_eV": {"rev-vdW-DF2": 0.85, "r²SCAN+rVV10": 0.89, "optB88-vdW": 0.87, "RPBE": 0.83, "range": "0.06 eV, 7% of their mean size (0.04 eV without RPBE)"}, "top_above_the_free_molecule_eV": {"rev-vdW-DF2": -1.58, "r²SCAN+rVV10": -2.17, "optB88-vdW": -1.55, "RPBE": 0.42, "range": "2.59 eV, 181% of their mean size (0.62 eV without RPBE)", "signs": "differ, but only by RPBE's"}, "reaction_energy_eV": {"rev-vdW-DF2": -0.14, "r²SCAN+rVV10": -0.2, "optB88-vdW": -0.13, "RPBE": -0.18, "range": "0.07 eV, 43% of their mean size (0.07 eV without RPBE)", "signs": "agree"}, "rates": {"about": "By transition-state theory, at kT/h over the highest in free energy of the top and the two sides, with no tunnelling, diffusion or count of equivalent paths. Where two fragments meet, a constant is per site, and is to be multiplied by both coverages. The adsorbate's atoms vibrate harmonically on a rigid slab, with imaginary modes and those under 50 cm⁻¹ raised to that, which understates the entropy of what is loosely bound.", "°C": [200, 300, 400], "forward": {"rev-vdW-DF2_zero_point_change_to_the_top_eV": -0.19, "rev-vdW-DF2_prefactor_over_the_top_at_300_°C_per_s": "1.6e+13", "log10_rate_constant_per_s": {"rev-vdW-DF2": [6.1, 7.4, 8.3], "r²SCAN+rVV10": [5.6, 7.0, 8.0], "optB88-vdW": [5.8, 7.2, 8.1], "RPBE": [6.2, 7.5, 8.5], "range": [0.6, 0.5, 0.5], "range_without_RPBE": [0.5, 0.4, 0.3]}}, "backward": {"rev-vdW-DF2_zero_point_change_to_the_top_eV": -0.05, "rev-vdW-DF2_prefactor_over_the_top_at_300_°C_per_s": "8.8e+12", "log10_rate_constant_per_s": {"rev-vdW-DF2": [3.0, 4.7, 6.0], "r²SCAN+rVV10": [1.8, 3.8, 5.2], "optB88-vdW": [2.7, 4.5, 5.8], "RPBE": [2.7, 4.5, 5.8], "range": [1.2, 0.9, 0.8], "range_without_RPBE": [1.2, 0.9, 0.8]}}, "from_the_gas": {"about": "Of an ideal gas that is trapped at every collision, and then either leaves or takes this step, on 15 sites a nm².", "collisions_per_site_and_s_at_10_Pa": [5600.0, 5100.0, 4700.0], "log10_chance_per_collision": {"rev-vdW-DF2": [0.0, 0.0, 0.0], "r²SCAN+rVV10": [0.0, 0.0, 0.0], "optB88-vdW": [0.0, 0.0, 0.0], "RPBE": [-9.3, -8.7, -8.3], "range": [9.3, 8.7, 8.3], "range_without_RPBE": [0.0, 0.0, 0.0]}}}, "in_rev-vdW-DF2": {"apart": {"Hhfac*": "O to 1 Ir (×2); C to 1 Ir (×2); C to 2 Ir", "H*": "H to 2 Ir", "hfac*": "O to 1 Ir (×2); C to 1 Ir (×2); C to 2 Ir"}, "along_the_path": {"before": {"eV_against_the_top_on_the_structures_mesh": -0.55, "parting_O6–H7_Å": 0.99, "bonded": "O to 1 Ir (×2); C to 1 Ir (×2); C to 2 Ir"}, "top": {"eV_against_the_top_on_the_structures_mesh": 0.0, "parting_O6–H7_Å": 1.33, "bonded": "O to 1 Ir (×2); C to 1 Ir (×2); C to 2 Ir; H to 1 Ir"}, "after": {"eV_against_the_top_on_the_structures_mesh": -0.89, "parting_O6–H7_Å": 3.04, "bonded": "O to 1 Ir (×2); C to 1 Ir (×2); C to 2 Ir; H to 1 Ir"}}, "at_the_top": {"bonds_to_the_slab_Å": {"O1–Ir(s)": [2.0], "C2–Ir(s)": [2.15], "C3–Ir(s)": [2.32, 2.48], "C5–Ir(s)": [2.11], "O6–Ir(s)": [2.18], "H7–Ir(s)": [1.91]}, "own_bonds_Å": {"O1–C2": 1.36, "C2–C3": 1.48, "C3–C5": 1.47, "C5–O6": 1.39, "C5–C8": 1.54, "C8–F9": 1.35, "C8–F10": 1.35, "C8–F11": 1.35, "C2–C12": 1.54, "C12–F13": 1.35, "C12–F14": 1.35, "C12–F15": 1.35}, "bader_charge_e": -0.81, "bader_charges_e": {"O1": -0.94, "C2": 0.54, "C3": -0.12, "C5": 0.47, "O6": -0.93, "C8": 1.76, "F9": -0.61, "F10": -0.63, "F11": -0.64, "C12": 1.77, "F13": -0.64, "F14": -0.63, "F15": -0.61}, "work_function_eV": {"clean": 5.81, "with_it": 5.98}, "d_band_centre_of_the_bonded_atoms_when_clean_eV": -2.03, "largest_move_of_a_slab_atom_Å": 0.14, "wavenumbers_cm-1": "1386i 51 58 60 64 69 77 114 161 196 223 228 244 299 308 367 390 403 447 475 504 517 547 567 603 668 691 741 764 780 903 925 949 987 998 1072 1089 1100 1106 1159 1165 1194 1219 1360 3074", "structure_Å": "O1 0.00 0.00 1.99; C2 0.05 1.35 2.04; C3 1.35 2.06 2.02; H4 1.29 3.06 2.47; C5 2.71 1.50 2.07; O6 2.94 0.14 2.06; H7 4.12 -0.09 1.49; C8 3.60 2.17 3.14; F9 3.24 1.73 4.36; F10 4.90 1.87 2.97; F11 3.48 3.52 3.14; C12 -0.91 1.87 3.14; F13 -0.95 3.22 3.19; F14 -2.17 1.42 2.96; F15 -0.49 1.43 4.35; Ir(s) -0.17 -0.54 0.07; Ir(s) -0.20 2.22 0.09; Ir(s) 2.63 2.27 0.11; Ir(s) 2.58 -0.58 0.03; Ir(s) 5.28 -0.51 0.02"}}, "notes": ["Whatever has over nine atoms other than H is in a wider cell than the rest. Each energy is taken against its own cell's clean slab.", "No barrier was sought between the gas and its adsorbed state."], "run_times": ["a search for a fragment's poses with the learned potential PET-MAD (140 atoms): 1,006 s on 16 vCPUs (Intel Xeon).", "a search for a step's saddles with the learned potential PET-MAD (140 atoms): 2,155 s on 16 vCPUs (Intel Xeon).", "rev-vdW-DF2 search for a saddle and its ends in our DFT code, with the learned potential PET-MAD choosing the steps (140 atoms): 2,021 s on 16 vCPUs (AMD EPYC).", "rev-vdW-DF2 relaxation of a slab in our DFT code (125 atoms): 186 s on 16 vCPUs (Intel Xeon).", "a run of our DFT code that needed more memory, 2 runs (125 to 140 atoms): 377 to 450 s each on 16 vCPUs (AMD EPYC, Intel Xeon).", "rev-vdW-DF2 single point on a slab in our DFT code, with a search for lower electronic states, 2 runs (125 to 140 atoms): 464 to 863 s each on 32 vCPUs (AMD EPYC, Intel Xeon).", "r²SCAN+rVV10 single point on a slab in our DFT code, with a search for lower electronic states, 2 runs (125 to 140 atoms): 405 to 1,218 s each on 16 vCPUs (AMD EPYC, Intel Xeon).", "optB88-vdW single point on a slab in our DFT code, with a search for lower electronic states, 2 runs (125 to 140 atoms): 155 to 198 s each on 16 vCPUs (AMD EPYC).", "RPBE single point on a slab in our DFT code, with a search for lower electronic states, 2 runs (125 to 140 atoms): 183 to 231 s each on 16 vCPUs (Intel Xeon).", "rev-vdW-DF2 single point on a slab in our DFT code, with a search for lower electronic states (125 atoms): 291 s on 16 vCPUs (Intel Xeon).", "searches for saddles and their ends with a learned potential, and not DFT (140 atoms): 16 s on one shared H100.", "rev-vdW-DF2 force constants of an adsorbate by finite differences in our DFT code, 3 runs (140 atoms): 1,417 to 4,218 s each on 16 vCPUs (AMD EPYC, Intel Xeon)."]}